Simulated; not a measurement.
{"formula": "Sr2UNpN6", "space_group": "C2/m", "property": "relaxed structure and formation energy", "method": {"name": "r²SCAN", "program": "dft", "known_error": "On compounds of Pa to Cm in our tests, with or without rVV10, it missed over 50 measured formation enthalpies by 0.07 to 0.08 eV per atom and 147 volumes by 2.2% on average."}, "notes": ["DFT took every step of the relaxation. No distortion of lower symmetry was looked for, except any that an order of spins or orbitals brings, so the crystal may be unstable against one.", "The values with spin–orbit coupling rest on a further run, with no atom moved. All the others leave it out. With Pa to Cm we haven't tested the coupling's effect on the formation energy against measurement, and it can differ much between functionals and between programs.", "The hull is built from a list of measured and predicted phases of these elements, in the same method. Most of those were relaxed by a learned potential and then loosely by DFT, which in a few left the potential's cell as it was.", "In our tests the cohesive energies of Th to Cm missed by up to 1 eV per atom.", "The states at the Fermi level are averaged over about 0.1 eV.", "A label such as N1 counts that element's sites, in the structure's order.", "Our list of phases has no other structure of this formula, so none was compared.", "In our tests against measurement, r²SCAN bound U₂N₃ too strongly, by 0.12 to 0.15 eV per atom, though it had UN's formation energy right.", "Uranium and neptunium have no stable isotopes, so this crystal is radioactive.", "DFT can miss strong correlation in the 5f bands of uranium and neptunium, so the real states at the Fermi level may be quite different."], "values": {"formation_energy_eV_per_atom": -1.172, "energy_above_hull_meV_per_atom": 77, "cohesive_energy_eV_per_atom": 5.39, "band_gap_eV": 0.0, "states_at_fermi_level_per_eV_per_atom": 0.47, "unenhanced_sommerfeld_coefficient_mJ_per_K2_per_mol_of_atoms": 1.1, "density_g_per_cm3": 8.12, "volume_Å3_per_atom": 15.01, "magnetic_order": "none", "formation_energy_with_spin_orbit_eV_per_atom": -1.239, "band_gap_with_spin_orbit_eV": 0.0, "states_at_fermi_level_with_spin_orbit_per_eV_per_atom": 0.36, "dimensions_of_bonding": 3, "is_polar": false, "nearest_neighbours_Å": {"Np–N": 1.92, "U–N": 2.06, "Sr–N": 2.7}, "neighbours": {"Sr": "12 N at 2.70 to 3.31 Å [distorted SrN₁₂ cuboctahedron]", "U": "6 N (4 at 2.06 and 2 at 2.34 Å) [UN₆ octahedron, uneven bonds]", "Np": "6 N (2 at 1.92 and 4 at 2.19 Å, the nearest two 180° apart) [NpN₆ octahedron, uneven bonds]", "N1": "1 Np at 1.92 Å, 1 U at 2.34 Å and 4 Sr (1 at 2.70, 2 at 3.00 and 1 at 3.31 Å)", "N2": "1 U at 2.06 Å, 1 Np at 2.19 Å and 4 Sr at 2.80 to 3.20 Å"}, "shortest_distances_of_other_pairs_Å": {"Sr–U": 3.62, "Sr–Np": 3.64}, "lowest_mixture_of_other_formulas": [{"formula": "Sr2Np2N5", "space_group": "Ima2", "share_of_atoms": 0.45, "formation_energy_eV_per_atom": -1.306, "structure_is_from": "Alexandria"}, {"formula": "UN2", "space_group": "Fm-3m", "share_of_atoms": 0.263, "formation_energy_eV_per_atom": -1.558, "structure_is_from": "the Materials Project"}, {"formula": "SrN2", "space_group": "I4/mmm", "share_of_atoms": 0.188, "formation_energy_eV_per_atom": -0.654, "structure_is_from": "the Materials Project"}, {"formula": "Sr3UN4", "space_group": "P2/c", "share_of_atoms": 0.1, "formation_energy_eV_per_atom": -1.288, "structure_is_from": "Alexandria"}], "energy_above_that_mixture_meV_per_atom": 77, "lower_form_from_a_second_start": {"space_group": "P2_1/c", "cell": {"a": 6.051, "b": 5.937, "c": 10.392, "beta": 125.33}, "sites": [["Sr", "4e", 0.2456, 0.0103, 0.7491], ["U", "2a", 0, 0, 0], ["Np", "2d", 0.5, 0, 0.5], ["N", "4e", 0.1703, 0.247, 0.4713], ["N", "4e", 0.27, 0.7477, 0.4705], ["N", "4e", 0.3162, 0.0095, 0.2618]]}}, "structure": {"cell": {"a": 10.24, "b": 5.949, "c": 6, "beta": 124.78}, "sites": [["Sr", "4i", 0.2515, 0, 0.7547], ["U", "2a", 0, 0, 0], ["Np", "2d", 0, 0.5, 0.5], ["N", "4i", 0.2745, 0, 0.3281], ["N", "8j", 0.0285, 0.2435, 0.7857]], "relaxed_in": "r²SCAN", "before_relaxation": {"source": "a calculated one from the Alexandria database", "space_group": "P2_1/c", "cell": {"a": 5.996, "b": 5.982, "c": 10.374, "beta": 125.24}, "sites": [["Sr", "4e", 0.2477, 0.0065, 0.7499], ["U", "2a", 0, 0, 0], ["Np", "2d", 0.5, 0, 0.5], ["N", "4e", 0.2176, 0.2341, 0.4793], ["N", "4e", 0.245, 0.7383, 0.4791], ["N", "4e", 0.2943, 0.0032, 0.2561]]}}, "notes_on_the_results": {"notes": ["The crystal's relaxation began in space group P2_1/c with 20 atoms in the primitive cell, and ended within 0.03 Å of the higher symmetry of space group C2/m.", "Through its 12 N, Sr shares faces with 6 Sr, 4 U and 4 Np, and corners with 12 Sr. Through its 6 N, U shares faces with 8 Sr, and corners with 6 Np. Through its 6 N, Np shares faces with 8 Sr, and corners with 6 U.", "Started from a learned potential's guess instead, DFT relaxes the crystal into another form, with space group P2_1/c and 15.23 Å³ per atom, which is 4 meV per atom lower. That form is ferromagnetic, with moments of up to 0.24 μB within atomic spheres.", "Neighbours in that form: Sr has 12 N at 2.69 to 3.39 Å [distorted SrN₁₂ cuboctahedron]. U has 6 N (2 at 1.94, 2 at 2.25 and 2 at 2.35 Å, the nearest two 180° apart) [UN₆ octahedron, uneven bonds]. Np has 6 N (2 at 1.94, 2 at 2.05 and 2 at 2.35 Å) [NpN₆ octahedron, uneven bonds]. N1 has 1 U at 1.94 Å, 1 Np at 2.35 Å and 4 Sr (3 at 2.69 to 3.00 and 1 at 3.39 Å). N2 has 1 Np at 1.94 Å, 1 U at 2.35 Å and 4 Sr at 2.70 to 3.37 Å. N3 has 1 Np at 2.05 Å, 1 U at 2.25 Å and 4 Sr at 2.72 to 3.34 Å. The shortest Sr–U distance is 3.59 Å and Sr–Np 3.60 Å.", "The other values and the later notes are of the crystal, and not of that form.", "The formation energy is relative to fcc Sr (ferromagnetic in r²SCAN, unlike the real metal; the moments lower that metal by about 8 meV per Sr atom), α-U, α-Np and N₂ molecules.", "No lower state came from starting with parallel or opposed spins."]}, "run_times": {"relaxation_and_ground_state": ["The learned potential PET-OMat, first guess at the structure, which DFT may not use (20 atoms): 9 s on 4 vCPUs (AMD EPYC).", "r²SCAN single point, 5 runs: from 38 s (10 atoms, 300 k-points, light settings) to 1.8 min (20 atoms, 36 k-points, spin-polarised) on 4 vCPUs (Intel Xeon), summing to 6.2 min.", "r²SCAN single point, 53 runs: from 10 s (10 atoms, 300 k-points, spin-polarised, light settings) to 24 min (40 atoms, 80 k-points, spin-polarised, light settings) on 16 vCPUs, summing to 2.4 h.", "r²SCAN single point (40 atoms, 96 k-points, spin-polarised, light settings): 4.2 min on 32 vCPUs (Intel Xeon).", "r²SCAN relaxation, 6 runs: from 23 s (20 atoms, 60 k-points, 5 steps) to 8.5 min (20 atoms, 140 k-points, 20 steps) on 16 vCPUs, summing to 18 min.", "r²SCAN single point with band energies (10 atoms, 300 k-points, bands at 400 k-points): 10 s on 16 vCPUs (AMD EPYC).", "r²SCAN single point with density of states (10 atoms, 5×5×5 k-mesh, 10×10×10 k-mesh for the density of states): 21 s on 16 vCPUs (Intel Xeon).", "r²SCAN+SOC single point with density of states (10 atoms, 5×5×5 k-mesh, 10×10×10 k-mesh for the density of states): 3.3 min on 16 vCPUs (Intel Xeon).", "Together these used 46 vCPU-hours."]}}